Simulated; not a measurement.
{"formula": "RhPt2", "space_group": "P-3m1", "property": "plasma frequency and Fermi velocity", "method": {"name": "r²SCAN", "program": "The DFT code and BoltzTraP2 26.3.1", "known_error": "In our tests on 28 metals, its plasma frequencies missed the measured ones by 13% in the median and were mostly too high, most of all in the magnets Fe and FeSn, at 1.7 and 2.6 times the measured."}, "notes": ["BoltzTraP2 interpolated the bands from 1661 irreducible k-points. The sums over the Fermi surface are at 300 K, without spin–orbit coupling. The plasma frequency is Drude's, unscreened. All electrons are taken to have one mean free path λ, which isn't calculated. Correlations that make electrons heavier are left out.", "These are the figures of the magnetic order that is given, and can change much with that order.", "The remaining notes are on the crystal's structure and ground state.", "The magnetic orders were compared without spin–orbit coupling, which is strong on Rh, and can change which is lowest.", "r²SCAN can give a metal moments that are too large, or that the real one lacks, and can choose the wrong order."], "caution": "The crystal's structure or ground state is in some doubt; see the notes after the results.", "structure": {"cell": {"a": 2.765, "c": 6.754}, "sites": [["Rh", "1a", 0, 0, 0], ["Pt", "2d", "1/3", "2/3", 0.327]], "relaxed_in": "r²SCAN", "starting_structure": "a calculated one from the Alexandria database"}, "values": {"plasma_frequency_eV": 6.68, "rms_fermi_velocity_1e5_m_per_s": 4.8, "resistivity_times_mean_free_path_1e-16_ohm_m2": 6.12, "lowest_plasma_frequency_eV": 5.18, "highest_plasma_frequency_eV": 7.31, "resistivity_times_mean_free_path_along_best_axis_1e-16_ohm_m2": 5.08, "resistivity_times_mean_free_path_along_worst_axis_1e-16_ohm_m2": 10.4}, "ground_state": {"method": "r²SCAN", "program": "dft", "energy_above_hull_meV_per_atom": 17, "magnetic_order": "antiferromagnetic"}, "notes_on_the_results": {"notes": ["The plasma frequency is 7.31 eV in the ab plane and 5.18 along c, with a root mean square of 6.68. On their own k-mesh, these sums have 1.10 states per eV and atom at the Fermi level.", "The resistivity times λ is 5.08 × 10⁻¹⁶ Ω m² in the ab plane and 10.4 along c, with a harmonic mean of 6.12.", "The remaining notes are on the crystal's structure and ground state.", "The crystal lies 17 meV per atom above another structure of this formula, one from Alexandria in space group Immm."]}, "run_times": {"this_property": ["r²SCAN single point with band energies, 10 runs (6 atoms, 2,304 k-points, spin-polarised): from 7 s (bands at 101 k-points) to 30 s (bands at 553 k-points) on 16 vCPUs, summing to 3.0 min.", "BoltzTraP2, band interpolation and Boltzmann transport, 4 runs (6 atoms, 30 bands): from 19 s (101 irreducible k-points) to 70 s (1,661 irreducible k-points) on 4 vCPUs (AMD EPYC), summing to 2.4 min.", "Together these used 57 vCPU-minutes."]}}